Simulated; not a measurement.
{"formula": "Cu2CdSnSe3S", "space_group": "Cm", "property": "point defect", "of": {"defect": "Ni on Sn's site"}, "method": {"name": "HSE06 supercell at one k-point, with the atoms held where r²SCAN left them after a search in PBEsol, and corrected for its size", "program": "VASP 6.6.1, with our DFT code for the band gap and the permittivities, our DFT code for the step to the valence-band top, and pydefect 0.10.1 for the correction", "known_error": "Twelve levels of V to Ni in five semiconductors, none an oxide or halide, lay 0.2 eV too near the valence band on average and up to 0.75; those tests had no host whose gap r²SCAN closes. Any check of this hybrid's levels against measurement, here or in the notes, used r²SCAN's step from the supercell's highest filled level to the valence-band top. None was repeated with the hybrid's own step, which is used here. That step is calculated in our DFT code, and is taken to be the same in VASP."}, "notes": ["Charges from +4 to −4 were calculated, in a supercell of 48 atoms whose images lie 10.7 Å apart. There, at one mean-value k-point, away from Γ, VASP relaxed 43 defect structures with PBEsol, and then, with r²SCAN, the best at each charge that the defect held. A relaxation stops, often at its first step in the second functional, once it is predicted to gain under 4 meV more in the first or 8 meV in the second, and that gain is counted. One that runs out of steps may have up to 50 meV left. The size correction (after Kumagai and Oba) uses a static permittivity of 12.8 to 13.3 by axis, from our DFT code's perturbation theory with r²SCAN. That functional gives this crystal a direct gap of only 0.07 eV, so the permittivity is a rough one, from a coarse k-mesh that avoids the points of high symmetry.", "Only the nearest neighbours are listed, so longer bonds may be left out.", "The values leave out spin–orbit coupling.", "The remaining notes are on the crystal's structure and ground state.", "r²SCAN puts Cu's and Ag's filled d levels too high, so such a compound's gap is typically 0.6 to 1.1 eV too narrow, and can close."], "caution": "Some of these results are doubtful; see the notes after them.", "structure": {"cell": {"a": 8.172, "b": 8.185, "c": 6.962, "beta": 125.59}, "sites": [["Cu", "4b", 0, 0.2357, 0], ["Cd", "2a", 0.4854, 0, 0.4789], ["Sn", "2a", 0.9977, 0, 0.4849], ["Se", "2a", 0.6104, 0, 0.2018], ["Se", "4b", 0.1355, 0.2452, 0.7686], ["S", "2a", 0.0995, 0, 0.2129]], "relaxed_in": "r²SCAN", "starting_structure": "a calculated one from the Open Quantum Materials Database"}, "values": {"host_band_gap_eV": 0.74, "stable_charges": null, "transition_levels": [{"charges": "+1/0", "above_valence_band_eV": null, "below_conduction_band_eV": null}, {"charges": "0/-1", "above_valence_band_eV": null, "below_conduction_band_eV": null}, {"charges": "-1/-2", "above_valence_band_eV": 0.57, "below_conduction_band_eV": 0.17}]}, "ground_state": {"method": "r²SCAN", "program": "our DFT code", "energy_above_hull_meV_per_atom": 13, "magnetic_order": "none"}, "notes_on_the_results": {"notes": ["VASP then ran HSE06 on five of the defect's structures and on the perfect cell, with the atoms held. Those are the states that were stable in r²SCAN or might become so, with any other spin that lay lowest in PBEsol but that neither of the two could hold, and the hybrid hasn't tested any other charge. The valence-band top is the perfect cell's highest level, moved by HSE06's own step from its k-point to the true top, and the gap of 0.7 eV is HSE06's by our DFT code. The step from the perfect cell's highest filled level to the valence-band top is 0.18 eV, by two HSE06 runs in our DFT code on r²SCAN's structures: the perfect supercell at its one k-point, and the crystal's own cell on a k-mesh. Having only one k-point shifts that level, usually downwards through the exact exchange, and counting the step from it cancels that error.", "As the Fermi level rises through the gap, the defect's charge seems to go from +1 to 0, then −1, then −2. (+1/0) isn't settled: at a charge of 0, a further hole may well be held like the one before it, but this method can't show by how much. The charge of +1 may not be stable at all, since the state at a charge of 0 may lie lower. (0/−1) isn't settled: at a charge of 0, a further hole may well be held like the one before it, but this method can't show by how much. (−1/−2) lies 0.57 eV above the valence-band top and 0.17 eV below the conduction-band bottom.", "Counting from the valence-band top, the study from r²SCAN's energies, in the same gap, has (0/−1) at 0.36 eV.", "At a charge of −2, with two unpaired electrons and 83% of the atoms' spin on one Ni, it has 1 S at 2.25 Å and 3 Se at 2.40 Å, where Sn had 1 S at 2.47 Å and 3 Se at 2.57 Å. At a charge of −1, with three unpaired electrons and 57% of the atoms' spin on one Ni, it has 1 S at 2.23 Å and 3 Se at 2.38 Å, where Sn had 1 S at 2.47 Å and 3 Se at 2.57 Å. At a charge of +1, with one unpaired electron and 65% of the atoms' spin on one Ni, it has 1 S at 2.21 Å and 3 Se at 2.35 Å, where Sn had 1 S at 2.47 Å and 3 Se at 2.57 Å.", "At a charge of +1, HSE06 leaves a force of 0.9 eV/Å, net of any in the perfect cell, on an atom, so that state might gain up to some tenths of an eV by relaxing. At a charge of +1 a carrier has a wide orbital, which in so small a cell gains up to 0.12 eV too much by exchange with itself, so it may be bound that much less.", "Where Ni has a partly filled d or f shell, its levels are less sure, since its structures and spins come from semilocal functionals, and a hybrid too can misplace such a shell. That near the conduction-band bottom, and at so high a charge, (−1/−2) may not lie in the gap at all, given the error of the correction for the cell's size.", "These further numbers aren't settled. A state at a charge of −4 isn't counted, since a carrier is held only weakly or loosely, and a distortion that wasn't calculated might trap it. If it is counted, then by HSE06's own states, at +1, 0, −1, −2 and −4, (0/−1) lies 0.51 eV inside the valence band, (+1/−1) lies 0.03 eV above the valence-band top and the uncounted state at a charge of −4 misses being stable by 2.74 eV. The energy of so spread an electron depends on the cell. At its one k-point, the perfect crystal's lowest empty level lies 1.01 eV above the conduction-band bottom, and the electron gains up to 0.12 eV by exchange with itself. The energy of so spread a hole depends on the cell. At its one k-point, the perfect crystal's highest filled level lies 0.18 eV below the valence-band top, and the hole gains up to 0.12 eV by exchange with itself."]}, "run_times": {"this_property": ["Our DFT code, r²SCAN single point (8 atoms, 60 k-points): 20 s on 4 vCPUs (AMD EPYC).", "Our DFT code, HSE06 single point with band energies, 2 runs (8 atoms, 75 k-points): 94 s (bands at 2 k-points) and 2.4 min (bands at 5 k-points) on 16 vCPUs (AMD EPYC).", "Our DFT code, HSE06 single point (8 atoms, 75 k-points): 60 s on 16 vCPUs (AMD EPYC).", "Our DFT code, r²SCAN single point with band energies (8 atoms, 100 k-points, bands at 4 k-points): 28 s on 4 vCPUs (AMD EPYC).", "Our DFT code, r²SCAN DFPT permittivity and Born charges with their ground state (8 atoms, 45 k-points): 2.4 min on 16 vCPUs (AMD EPYC).", "Our DFT code, r²SCAN DFPT Γ-point phonons with their ground state (8 atoms, 45 k-points): 12 min on 16 vCPUs (AMD EPYC).", "pydefect, finite-size charge corrections, 50 runs: 2 to 3 s each on 4 vCPUs, summing to 1.9 min.", "Our DFT code, HSE06 single point of the perfect supercell for the step to the valence-band top (48 atoms, 1 k-point): 17 s on 16 vCPUs (Intel Xeon).", "Our DFT code, HSE06 single point with band edges for the step to the valence-band top (8 atoms, 125 k-points): 13 s on 16 vCPUs (Intel Xeon).", "Its runs, timed or not, include those on the perfect crystal, and the semilocal search for the defect's structures."]}}